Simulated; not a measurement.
{"material": "amorphous B₀.₅Si₀.₅O₀.₇N₀.₇ on GaN", "family": "amorphous insulators on GaN and silicon carbide", "design": {"channel": "GaN", "host": "Si", "guest": "B", "share": 0.5, "nitrogen": 0.5}, "what": "one periodic stack of amorphous B₀.₅Si₀.₅O₀.₇N₀.₇ and GaN(0001), with two interfaces", "formula": "Ga120B30H18N166O45Si30", "method": "Quenched from the melt with the learned potential PET-MAD, and partly relaxed in r²SCAN with the channel's inner planes held. The barriers use this stack's line-up, HSE06 edges for the channel, and dielectric-dependent PBE0 edges for the vibrating glass. The channel is two mirrored halves, whose backs are capped with hydrogen and face each other across a gap.", "check_against_measurements": {"summary": "Barriers for holes were compared with 18 photoemission values from three groups, mostly of simple oxides on GaN. A change of insulator within one group's values was 0.63 eV off, against 1.03 eV for predicting no change, but among the metal oxides alone it was hardly better than predicting no change. Barriers for electrons failed the same check (1.6 eV off, no better than no change), and oxynitrides, the interface's own dipole and the other properties are unchecked.", "properties": {"barrier for holes": {"bar": "missed, with an error in a change of 0.63 eV, where 0.5 was allowed and predicting no change gives 1.03", "least_change_taken_as_resolved": "0.65 eV"}}, "failed": {"barrier for electrons": "an error in a change of 1.63 eV, against a bar of 0.50 and 1.60 for predicting no change"}}, "known_limit": "Against 12 measured cases on GaN and SiC, ten of this method's conduction edges were within about 0.8 eV, as often high as low. MgO's was about 3 eV too low, and that of an oxide of Al and Ti 1.5 eV too high. So a change in the barrier for electrons between insulators was no better than predicting none.", "caveats": ["By our own rule, a cell is partly crystallised if its cations' strongest Bragg peak is over half a perfect crystal's. Glassy ones have 0.15 to 0.4 of it, and some lie between.", "The hybrid's gaps of these glasses can miss those of real films by about 2 eV either way. Silica's is 9.9 eV against a measured 8.9 (Afanas'ev and Stesmans, 2000), and MgO's barriers on GaN are 2.3 eV for holes and 0.1 for electrons, against a measured 1.2 and 2.8 (Supardan and colleagues, 2019)."], "against_photoemission": "This very pair wasn't compared. In the check's SiO₂ on GaN, the barrier for holes is within 0.1 eV of the median of 2 series of measurements (whose values span 1.2 eV). In the check's Si₃N₄ on GaN, the barrier for holes is 0.53 eV above one group's measured value. Nitrogen moves the valence edge, and this design may miss by another amount.", "quench_ps": 13.8, "partly_crystallised": false, "strongest_bragg_peak_of_the_cations": 0.178, "barriers_ev": {"electrons": null, "holes": null}, "r2scan_gap_at_one_k_point_ev": 0.154, "largest_force_left_ev_angstrom": 0.131, "structure_from_learned_potential": {"lattice_angstrom": [[9.567, 5.524, 0.0], [-9.567, 5.524, 0.0], [0.0, 0.0, 47.604]], "sites_fractional": [["Ga", 0.0014, 0.5029, 0.588], ["Ga", 0.1684, 0.8327, 0.583], ["Ga", 0.9959, 0.9942, 0.5911], ["Ga", 0.1811, 0.3375, 0.5904], ["Ga", 0.3297, 0.6632, 0.5868], ["Ga", 0.328, 0.1615, 0.5897], ["Ga", 0.4889, 0.4927, 0.5869], ["Ga", 0.6607, 0.8236, 0.5924], ["Ga", 0.518, 0.0023, 0.5895], ["Ga", 0.6696, 0.3351, 0.5924], ["Ga", 0.8339, 0.6642, 0.5883], ["Ga", 0.8374, 0.1646, 0.5928], ["N", 0.1671, 0.6677, 0.574], ["N", 0.3418, 0.9998, 0.5776], ["N", 0.1615, 0.1619, 0.5766], ["N", 0.3328, 0.5021, 0.5725], ["N", 0.5002, 0.8298, 0.576], ["N", 0.4988, 0.3286, 0.5771], ["N", 0.6617, 0.6598, 0.5763], ["N", 0.8275, 0.9925, 0.5779], ["N", 0.6758, 0.1741, 0.5764], ["N", 0.8303, 0.4973, 0.5751], ["N", 0.0021, 0.8328, 0.5748], ["N", 0.0082, 0.3356, 0.5778], ["Ga", 0.1664, 0.6654, 0.5333], ["Ga", 0.3364, 0.0017, 0.5346], ["Ga", 0.1652, 0.1661, 0.5353], ["Ga", 0.3328, 0.4997, 0.533], ["Ga", 0.501, 0.833, 0.535], ["Ga", 0.5012, 0.333, 0.5353], ["Ga", 0.6658, 0.6666, 0.5351], ["Ga", 0.8319, 0.999, 0.5362], ["Ga", 0.6694, 0.1692, 0.5355], ["Ga", 0.832, 0.4991, 0.5348], ["Ga", 0.9989, 0.8336, 0.5339], ["Ga", 0.0011, 0.333, 0.536], ["N", 0.0, 0.5, 0.5214], ["N", 0.1667, 0.8333, 0.5214], ["N", 0.0, 0.0, 0.5214], ["N", 0.1667, 0.3333, 0.5214], ["N", 0.3333, 0.6667, 0.5214], ["N", 0.3333, 0.1667, 0.5214], ["N", 0.5, 0.5, 0.5214], ["N", 0.6667, 0.8333, 0.5214], ["N", 0.5, 0.0, 0.5214], ["N", 0.6667, 0.3333, 0.5214], ["N", 0.8333, 0.6667, 0.5214], ["N", 0.8333, 0.1667, 0.5214], ["Ga", 0.0, 0.5, 0.4803], ["Ga", 0.1667, 0.8333, 0.4803], ["Ga", 0.0, 0.0, 0.4803], ["Ga", 0.1667, 0.3333, 0.4803], ["Ga", 0.3333, 0.6667, 0.4803], ["Ga", 0.3333, 0.1667, 0.4803], ["Ga", 0.5, 0.5, 0.4803], ["Ga", 0.6667, 0.8333, 0.4803], ["Ga", 0.5, 0.0, 0.4803], ["Ga", 0.6667, 0.3333, 0.4803], ["Ga", 0.8333, 0.6667, 0.4803], ["Ga", 0.8333, 0.1667, 0.4803], ["N", 0.1667, 0.6667, 0.4668], ["N", 0.3333, 1.0, 0.4668], ["N", 0.1667, 0.1667, 0.4668], ["N", 0.3333, 0.5, 0.4668], ["N", 0.5, 0.8333, 0.4668], ["N", 0.5, 0.3333, 0.4668], ["N", 0.6667, 0.6667, 0.4668], ["N", 0.8333, 1.0, 0.4668], ["N", 0.6667, 0.1667, 0.4668], ["N", 0.8333, 0.5, 0.4668], ["N", 0.0, 0.8333, 0.4668], ["N", 1.0, 0.3333, 0.4668], ["Ga", 0.1667, 0.6667, 0.4257], ["Ga", 0.3333, 1.0, 0.4257], ["Ga", 0.1667, 0.1667, 0.4257], ["Ga", 0.3333, 0.5, 0.4257], ["Ga", 0.5, 0.8333, 0.4257], ["Ga", 0.5, 0.3333, 0.4257], ["Ga", 0.6667, 0.6667, 0.4257], ["Ga", 0.8333, 1.0, 0.4257], ["Ga", 0.6667, 0.1667, 0.4257], ["Ga", 0.8333, 0.5, 0.4257], ["Ga", 0.0, 0.8333, 0.4257], ["Ga", 1.0, 0.3333, 0.4257], ["N", 0.0, 0.5, 0.4123], ["N", 0.1667, 0.8333, 0.4123], ["N", 0.0, 0.0, 0.4123], ["N", 0.1667, 0.3333, 0.4123], ["N", 0.3333, 0.6667, 0.4123], ["N", 0.3333, 0.1667, 0.4123], ["N", 0.5, 0.5, 0.4123], ["N", 0.6667, 0.8333, 0.4123], ["N", 0.5, 0.0, 0.4123], ["N", 0.6667, 0.3333, 0.4123], ["N", 0.8333, 0.6667, 0.4123], ["N", 0.8333, 0.1667, 0.4123], ["Ga", 0.0, 0.5, 0.3712], ["Ga", 0.1667, 0.8333, 0.3712], ["Ga", 0.0, 0.0, 0.3712], ["Ga", 0.1667, 0.3333, 0.3712], ["Ga", 0.3333, 0.6667, 0.3712], ["Ga", 0.3333, 0.1667, 0.3712], ["Ga", 0.5, 0.5, 0.3712], ["Ga", 0.6667, 0.8333, 0.3712], ["Ga", 0.5, 0.0, 0.3712], ["Ga", 0.6667, 0.3333, 0.3712], ["Ga", 0.8333, 0.6667, 0.3712], ["Ga", 0.8333, 0.1667, 0.3712], ["N", 0.1667, 0.6667, 0.3577], ["N", 0.3333, 1.0, 0.3577], ["N", 0.1667, 0.1667, 0.3577], ["N", 0.3333, 0.5, 0.3577], ["N", 0.5, 0.8333, 0.3577], ["N", 0.5, 0.3333, 0.3577], ["N", 0.6667, 0.6667, 0.3577], ["N", 0.8333, 1.0, 0.3577], ["N", 0.6667, 0.1667, 0.3577], ["N", 0.8333, 0.5, 0.3577], ["N", 0.0, 0.8333, 0.3577], ["N", 1.0, 0.3333, 0.3577], ["H", 0.3333, 1.0, 0.3363], ["H", 0.1667, 0.1667, 0.3363], ["H", 0.3333, 0.5, 0.3363], ["H", 0.5, 0.8333, 0.3363], ["H", 0.6667, 0.6667, 0.3363], ["H", 0.6667, 0.1667, 0.3363], ["H", 0.8333, 0.5, 0.3363], ["H", 0.0, 0.8333, 0.3363], ["H", 1.0, 0.3333, 0.3363], ["Ga", 0.9949, 0.4918, 0.0037], ["Ga", 0.1682, 0.8219, 0.9999], ["Ga", 0.9977, 0.9963, 0.0051], ["Ga", 0.1592, 0.3346, 0.0012], ["Ga", 0.3363, 0.6664, 0.0025], ["Ga", 0.3325, 0.1549, 0.9958], ["Ga", 0.4906, 0.484, 0.9991], ["Ga", 0.6607, 0.8213, 0.0031], ["Ga", 0.499, 0.0027, 0.003], ["Ga", 0.6621, 0.3329, 0.9995], ["Ga", 0.8322, 0.6665, 0.9998], ["Ga", 0.8216, 0.1659, 0.9968], ["N", 0.1672, 0.6582, 0.015], ["N", 0.3252, 0.9929, 0.0138], ["N", 0.1674, 0.1656, 0.0105], ["N", 0.3341, 0.4993, 0.0138], ["N", 0.5007, 0.8326, 0.0143], ["N", 0.4916, 0.3222, 0.0139], ["N", 0.6593, 0.6537, 0.0135], ["N", 0.828, 0.9959, 0.0116], ["N", 0.6648, 0.1689, 0.0147], ["N", 0.8303, 0.5008, 0.0133], ["N", 0.0034, 0.831, 0.0132], ["N", 0.989, 0.3201, 0.0149], ["Ga", 0.1671, 0.6661, 0.0556], ["Ga", 0.3318, 0.0001, 0.0545], ["Ga", 0.1696, 0.168, 0.0542], ["Ga", 0.3346, 0.5003, 0.0549], ["Ga", 0.4998, 0.8335, 0.0556], ["Ga", 0.4992, 0.3314, 0.0543], ["Ga", 0.6654, 0.6634, 0.0548], ["Ga", 0.832, 0.0011, 0.0547], ["Ga", 0.6676, 0.1682, 0.0549], ["Ga", 0.8318, 0.4995, 0.0546], ["Ga", 0.0009, 0.8317, 0.055], ["Ga", 0.998, 0.3307, 0.0551], ["N", 0.0, 0.5, 0.068], ["N", 0.1667, 0.8333, 0.068], ["N", 0.0, 0.0, 0.068], ["N", 0.1667, 0.3333, 0.068], ["N", 0.3333, 0.6667, 0.068], ["N", 0.3333, 0.1667, 0.068], ["N", 0.5, 0.5, 0.068], ["N", 0.6667, 0.8333, 0.068], ["N", 0.5, 0.0, 0.068], ["N", 0.6667, 0.3333, 0.068], ["N", 0.8333, 0.6667, 0.068], ["N", 0.8333, 0.1667, 0.068], ["Ga", 0.0, 0.5, 0.1091], ["Ga", 0.1667, 0.8333, 0.1091], ["Ga", 0.0, 0.0, 0.1091], ["Ga", 0.1667, 0.3333, 0.1091], ["Ga", 0.3333, 0.6667, 0.1091], ["Ga", 0.3333, 0.1667, 0.1091], ["Ga", 0.5, 0.5, 0.1091], ["Ga", 0.6667, 0.8333, 0.1091], ["Ga", 0.5, 0.0, 0.1091], ["Ga", 0.6667, 0.3333, 0.1091], ["Ga", 0.8333, 0.6667, 0.1091], ["Ga", 0.8333, 0.1667, 0.1091], ["N", 0.1667, 0.6667, 0.1226], ["N", 0.3333, 1.0, 0.1226], ["N", 0.1667, 0.1667, 0.1226], ["N", 0.3333, 0.5, 0.1226], ["N", 0.5, 0.8333, 0.1226], ["N", 0.5, 0.3333, 0.1226], ["N", 0.6667, 0.6667, 0.1226], ["N", 0.8333, 1.0, 0.1226], ["N", 0.6667, 0.1667, 0.1226], ["N", 0.8333, 0.5, 0.1226], ["N", 0.0, 0.8333, 0.1226], ["N", 1.0, 0.3333, 0.1226], ["Ga", 0.1667, 0.6667, 0.1637], ["Ga", 0.3333, 1.0, 0.1637], ["Ga", 0.1667, 0.1667, 0.1637], ["Ga", 0.3333, 0.5, 0.1637], ["Ga", 0.5, 0.8333, 0.1637], ["Ga", 0.5, 0.3333, 0.1637], ["Ga", 0.6667, 0.6667, 0.1637], ["Ga", 0.8333, 1.0, 0.1637], ["Ga", 0.6667, 0.1667, 0.1637], ["Ga", 0.8333, 0.5, 0.1637], ["Ga", 0.0, 0.8333, 0.1637], ["Ga", 1.0, 0.3333, 0.1637], ["N", 0.0, 0.5, 0.1771], ["N", 0.1667, 0.8333, 0.1771], ["N", 0.0, 0.0, 0.1771], ["N", 0.1667, 0.3333, 0.1771], ["N", 0.3333, 0.6667, 0.1771], ["N", 0.3333, 0.1667, 0.1771], ["N", 0.5, 0.5, 0.1771], ["N", 0.6667, 0.8333, 0.1771], ["N", 0.5, 0.0, 0.1771], ["N", 0.6667, 0.3333, 0.1771], ["N", 0.8333, 0.6667, 0.1771], ["N", 0.8333, 0.1667, 0.1771], ["Ga", 0.0, 0.5, 0.2182], ["Ga", 0.1667, 0.8333, 0.2182], ["Ga", 0.0, 0.0, 0.2182], ["Ga", 0.1667, 0.3333, 0.2182], ["Ga", 0.3333, 0.6667, 0.2182], ["Ga", 0.3333, 0.1667, 0.2182], ["Ga", 0.5, 0.5, 0.2182], ["Ga", 0.6667, 0.8333, 0.2182], ["Ga", 0.5, 0.0, 0.2182], ["Ga", 0.6667, 0.3333, 0.2182], ["Ga", 0.8333, 0.6667, 0.2182], ["Ga", 0.8333, 0.1667, 0.2182], ["N", 0.1667, 0.6667, 0.2317], ["N", 0.3333, 1.0, 0.2317], ["N", 0.1667, 0.1667, 0.2317], ["N", 0.3333, 0.5, 0.2317], ["N", 0.5, 0.8333, 0.2317], ["N", 0.5, 0.3333, 0.2317], ["N", 0.6667, 0.6667, 0.2317], ["N", 0.8333, 1.0, 0.2317], ["N", 0.6667, 0.1667, 0.2317], ["N", 0.8333, 0.5, 0.2317], ["N", 0.0, 0.8333, 0.2317], ["N", 1.0, 0.3333, 0.2317], ["H", 0.3333, 1.0, 0.2531], ["H", 0.1667, 0.1667, 0.2531], ["H", 0.3333, 0.5, 0.2531], ["H", 0.5, 0.8333, 0.2531], ["H", 0.6667, 0.6667, 0.2531], ["H", 0.6667, 0.1667, 0.2531], ["H", 0.8333, 0.5, 0.2531], ["H", 0.0, 0.8333, 0.2531], ["H", 1.0, 0.3333, 0.2531], ["Si", 0.5952, 0.2953, 0.6615], ["N", 0.1118, 0.7955, 0.706], ["Si", 0.1094, 0.0999, 0.8467], ["B", 0.0006, 0.8205, 0.7173], ["B", 0.7579, 0.0043, 0.7737], ["Si", 0.5939, 0.1445, 0.8798], ["Si", 0.2561, 0.7343, 0.9395], ["O", 0.4913, 0.124, 0.659], ["O", 0.9969, 0.5614, 0.6237], ["O", 0.3284, 0.5403, 0.7109], ["B", 0.4857, 0.2985, 0.955], ["Si", 0.8829, 0.2043, 0.6598], ["B", 0.2911, 0.546, 0.6816], ["N", 0.6183, 0.7083, 0.8611], ["Si", 0.5127, 0.9268, 0.7398], ["O", 0.9514, 0.7741, 0.7776], ["B", 0.6761, 0.7164, 0.8366], ["O", 0.3262, 0.7194, 0.7911], ["N", 0.6, 0.8987, 0.9258], ["N", 0.5141, 0.9689, 0.8697], ["N", 0.5036, 0.2206, 0.8657], ["O", 0.4822, 0.9913, 0.9658], ["O", 0.8585, 0.9781, 0.9486], ["N", 0.5006, 0.8434, 0.6591], ["Si", 0.3021, 0.4054, 0.945], ["N", 0.438, 0.4056, 0.9602], ["O", 0.3127, 0.1717, 0.7439], ["N", 0.7019, 0.3607, 0.6323], ["O", 0.0778, 0.1241, 0.7641], ["O", 0.3315, 0.3341, 0.7866], ["O", 0.842, 0.1314, 0.906], ["N", 0.0821, 0.9736, 0.7187], ["O", 0.8581, 0.1282, 0.7867], ["O", 0.871, 0.81, 0.6678], ["N", 0.5752, 0.1429, 0.9168], ["N", 0.8449, 0.5464, 0.6751], ["B", 0.3699, 0.3076, 0.6382], ["N", 0.4442, 0.9595, 0.8179], ["B", 0.6452, 0.1266, 0.6928], ["O", 0.1887, 0.4075, 0.6739], ["O", 0.9958, 0.6918, 0.8206], ["N", 0.6333, 0.3348, 0.9599], ["Si", 0.8493, 0.4136, 0.6935], ["N", 0.242, 0.656, 0.6793], ["O", 0.3963, 0.7209, 0.9568], ["O", 0.6292, 0.5906, 0.687], ["O", 0.0529, 0.3801, 0.8911], ["B", 0.6377, 0.4908, 0.7638], ["Si", 0.8481, 0.6376, 0.8362], ["N", 0.3279, 0.3992, 0.6228], ["B", 0.5054, 0.1036, 0.8119], ["O", 0.6453, 0.9921, 0.761], ["N", 0.7849, 0.7799, 0.91], ["O", 0.2858, 0.8802, 0.6398], ["Si", 0.1529, 0.1315, 0.7345], ["Si", 0.318, 0.4189, 0.8383], ["B", 0.3861, 0.6577, 0.8653], ["O", 0.6209, 0.0205, 0.6227], ["B", 0.1003, 0.4727, 0.953], ["N", 0.8671, 0.7083, 0.8692], ["Si", 0.7995, 0.6651, 0.6851], ["N", 0.1705, 0.3972, 0.9638], ["B", 0.0429, 0.7702, 0.7963], ["B", 0.5316, 0.7373, 0.6498], ["O", 0.6282, 0.764, 0.962], ["N", 0.3158, 0.498, 0.7547], ["B", 0.8972, 0.8178, 0.639], ["B", 0.3247, 0.4563, 0.7825], ["O", 0.0217, 0.0412, 0.817], ["N", 0.3158, 0.1627, 0.6296], ["N", 0.1639, 0.563, 0.9279], ["Si", 0.7865, 0.8086, 0.9447], ["Si", 0.7923, 0.7508, 0.7805], ["B", 0.5357, 0.7972, 0.9475], ["B", 0.119, 0.29, 0.6899], ["Si", 0.3345, 0.8698, 0.7892], ["O", 0.9947, 0.4743, 0.9661], ["O", 0.3254, 0.5169, 0.8643], ["O", 0.8364, 0.3609, 0.9187], ["N", 0.372, 0.1528, 0.9539], ["B", 0.2739, 0.4202, 0.7285], ["N", 0.3428, 0.8833, 0.9197], ["N", 0.3927, 0.7382, 0.8408], ["Si", 0.3246, 0.7569, 0.6501], ["B", 0.0521, 0.5144, 0.744], ["Si", 0.579, 0.3975, 0.8582], ["N", 0.6719, 0.6189, 0.7624], ["O", 0.8403, 0.6915, 0.6259], ["Si", 0.7677, 0.0467, 0.9343], ["Si", 0.4296, 0.0419, 0.9392], ["N", 0.3046, 0.6275, 0.6258], ["O", 0.9803, 0.9468, 0.6282], ["B", 0.9793, 0.4257, 0.796], ["N", 0.9153, 0.3695, 0.6655], ["N", 0.811, 0.9089, 0.7765], ["Si", 0.87, 0.4706, 0.6445], ["N", 0.1836, 0.2834, 0.7172], ["B", 0.3372, 0.6288, 0.7375], ["O", 0.4549, 0.7611, 0.7361], ["B", 0.6109, 0.9858, 0.6503], ["Si", 0.9601, 0.058, 0.7878], ["Si", 0.4731, 0.8756, 0.9003], ["O", 0.4039, 0.7115, 0.8922], ["N", 0.7635, 0.2489, 0.8675], ["N", 0.7121, 0.0844, 0.6711], ["N", 0.4316, 0.155, 0.7953], ["O", 0.1786, 0.7713, 0.9636], ["Si", 0.3947, 0.2455, 0.7718], ["O", 0.8483, 0.7356, 0.9639], ["Si", 0.7008, 0.654, 0.8842], ["B", 0.3671, 0.139, 0.8566], ["N", 0.3297, 0.5207, 0.8097], ["B", 0.518, 0.5114, 0.6698], ["O", 0.9132, 0.1806, 0.6281], ["O", 0.2484, 0.0281, 0.6794], ["O", 0.201, 0.6344, 0.7363], ["O", 0.6222, 0.7504, 0.6297], ["B", 0.3466, 0.5292, 0.635], ["N", 0.945, 0.3972, 0.8228], ["N", 0.7703, 0.1619, 0.9585], ["O", 0.1791, 0.2706, 0.8438], ["N", 0.2394, 0.0633, 0.8498], ["N", 0.0156, 0.4637, 0.77], ["N", 0.648, 0.225, 0.8122], ["N", 0.4332, 0.5828, 0.6618], ["N", 0.5805, 0.3521, 0.7688], ["O", 0.5589, 0.0308, 0.7131], ["B", 0.1668, 0.9422, 0.6994], ["O", 0.9901, 0.1863, 0.6824], ["N", 0.4815, 0.3727, 0.6602], ["N", 0.7384, 0.4618, 0.8416], ["O", 0.1811, 0.8501, 0.7918], ["B", 0.4541, 0.8904, 0.8427], ["N", 0.6738, 0.278, 0.6941], ["O", 0.2661, 0.4165, 0.913], ["B", 0.5796, 0.264, 0.7911], ["Si", 0.1323, 0.6534, 0.7042], ["O", 0.3949, 0.9377, 0.7588], ["N", 0.0014, 0.0253, 0.8746], ["Si", 0.883, 0.2872, 0.8942], ["Si", 0.7852, 0.331, 0.8346], ["O", 0.6087, 0.4859, 0.8883], ["B", 0.1651, 0.4597, 0.9081], ["Si", 0.3283, 0.0429, 0.65], ["O", 0.4583, 0.404, 0.8405], ["N", 0.7591, 0.7079, 0.8169], ["Si", 0.9161, 0.8667, 0.8837], ["B", 0.3483, 0.6594, 0.8139], ["O", 0.8624, 0.7261, 0.7171], ["Si", 0.7089, 0.2605, 0.94], ["N", 0.9841, 0.5018, 0.7173]]}, "structure_after_r2scan": {"lattice_angstrom": [[9.567, 5.524, 0.0], [-9.567, 5.524, 0.0], [0.0, 0.0, 47.604]], "sites_fractional": [["Ga", 0.0022, 0.5047, 0.5879], ["Ga", 0.1685, 0.8338, 0.5841], ["Ga", 0.9982, 0.9975, 0.5906], ["Ga", 0.1815, 0.3397, 0.5909], ["Ga", 0.3304, 0.665, 0.5872], ["Ga", 0.3303, 0.1646, 0.5902], ["Ga", 0.4883, 0.4943, 0.5878], ["Ga", 0.6617, 0.8261, 0.5925], ["Ga", 0.5198, 0.0046, 0.5896], ["Ga", 0.6724, 0.3396, 0.5925], ["Ga", 0.8348, 0.6671, 0.5883], ["Ga", 0.8361, 0.1652, 0.5937], ["N", 0.1681, 0.6697, 0.574], ["N", 0.3424, 0.0015, 0.5778], ["N", 0.1642, 0.1652, 0.5766], ["N", 0.3328, 0.504, 0.5725], ["N", 0.5011, 0.8318, 0.5759], ["N", 0.5002, 0.3315, 0.5771], ["N", 0.6618, 0.6614, 0.5764], ["N", 0.8289, 0.995, 0.5779], ["N", 0.6766, 0.1769, 0.5763], ["N", 0.8323, 0.5007, 0.5749], ["N", 0.0038, 0.8353, 0.5745], ["N", 0.0083, 0.3372, 0.5778], ["Ga", 0.1666, 0.6659, 0.5336], ["Ga", 0.3364, 0.0018, 0.5351], ["Ga", 0.1656, 0.1667, 0.5355], ["Ga", 0.3328, 0.4999, 0.5333], ["Ga", 0.501, 0.8332, 0.5352], ["Ga", 0.5015, 0.3336, 0.5357], ["Ga", 0.6655, 0.6664, 0.5354], ["Ga", 0.8319, 0.9994, 0.5364], ["Ga", 0.6697, 0.1698, 0.5357], ["Ga", 0.8321, 0.4994, 0.5349], ["Ga", 0.9994, 0.8337, 0.5341], ["Ga", 0.0013, 0.3332, 0.5363], ["N", 0.0, 0.5, 0.5214], ["N", 0.1667, 0.8333, 0.5214], ["N", 0.0, 0.0, 0.5214], ["N", 0.1667, 0.3333, 0.5214], ["N", 0.3333, 0.6667, 0.5214], ["N", 0.3333, 0.1667, 0.5214], ["N", 0.5, 0.5, 0.5214], ["N", 0.6667, 0.8333, 0.5214], ["N", 0.5, 0.0, 0.5214], ["N", 0.6667, 0.3333, 0.5214], ["N", 0.8333, 0.6667, 0.5214], ["N", 0.8333, 0.1667, 0.5214], ["Ga", 0.0, 0.5, 0.4803], ["Ga", 0.1667, 0.8333, 0.4803], ["Ga", 0.0, 0.0, 0.4803], ["Ga", 0.1667, 0.3333, 0.4803], ["Ga", 0.3333, 0.6667, 0.4803], ["Ga", 0.3333, 0.1667, 0.4803], ["Ga", 0.5, 0.5, 0.4803], ["Ga", 0.6667, 0.8333, 0.4803], ["Ga", 0.5, 0.0, 0.4803], ["Ga", 0.6667, 0.3333, 0.4803], ["Ga", 0.8333, 0.6667, 0.4803], ["Ga", 0.8333, 0.1667, 0.4803], ["N", 0.1667, 0.6667, 0.4668], ["N", 0.3333, 1.0, 0.4668], ["N", 0.1667, 0.1667, 0.4668], ["N", 0.3333, 0.5, 0.4668], ["N", 0.5, 0.8333, 0.4668], ["N", 0.5, 0.3333, 0.4668], ["N", 0.6667, 0.6667, 0.4668], ["N", 0.8333, 1.0, 0.4668], ["N", 0.6667, 0.1667, 0.4668], ["N", 0.8333, 0.5, 0.4668], ["N", 0.0, 0.8333, 0.4668], ["N", 1.0, 0.3333, 0.4668], ["Ga", 0.1667, 0.6667, 0.4257], ["Ga", 0.3333, 1.0, 0.4257], ["Ga", 0.1667, 0.1667, 0.4257], ["Ga", 0.3333, 0.5, 0.4257], ["Ga", 0.5, 0.8333, 0.4257], ["Ga", 0.5, 0.3333, 0.4257], ["Ga", 0.6667, 0.6667, 0.4257], ["Ga", 0.8333, 1.0, 0.4257], ["Ga", 0.6667, 0.1667, 0.4257], ["Ga", 0.8333, 0.5, 0.4257], ["Ga", 0.0, 0.8333, 0.4257], ["Ga", 1.0, 0.3333, 0.4257], ["N", 0.0, 0.5, 0.4123], ["N", 0.1667, 0.8333, 0.4123], ["N", 0.0, 0.0, 0.4123], ["N", 0.1667, 0.3333, 0.4123], ["N", 0.3333, 0.6667, 0.4123], ["N", 0.3333, 0.1667, 0.4123], ["N", 0.5, 0.5, 0.4123], ["N", 0.6667, 0.8333, 0.4123], ["N", 0.5, 0.0, 0.4123], ["N", 0.6667, 0.3333, 0.4123], ["N", 0.8333, 0.6667, 0.4123], ["N", 0.8333, 0.1667, 0.4123], ["Ga", 0.0, 0.5, 0.3712], ["Ga", 0.1667, 0.8333, 0.3712], ["Ga", 0.0, 0.0, 0.3712], ["Ga", 0.1667, 0.3333, 0.3712], ["Ga", 0.3333, 0.6667, 0.3712], ["Ga", 0.3333, 0.1667, 0.3712], ["Ga", 0.5, 0.5, 0.3712], ["Ga", 0.6667, 0.8333, 0.3712], ["Ga", 0.5, 0.0, 0.3712], ["Ga", 0.6667, 0.3333, 0.3712], ["Ga", 0.8333, 0.6667, 0.3712], ["Ga", 0.8333, 0.1667, 0.3712], ["N", 0.1667, 0.6667, 0.3577], ["N", 0.3333, 1.0, 0.3577], ["N", 0.1667, 0.1667, 0.3577], ["N", 0.3333, 0.5, 0.3577], ["N", 0.5, 0.8333, 0.3577], ["N", 0.5, 0.3333, 0.3577], ["N", 0.6667, 0.6667, 0.3577], ["N", 0.8333, 1.0, 0.3577], ["N", 0.6667, 0.1667, 0.3577], ["N", 0.8333, 0.5, 0.3577], ["N", 0.0, 0.8333, 0.3577], ["N", 1.0, 0.3333, 0.3577], ["H", 0.3333, 1.0, 0.3363], ["H", 0.1667, 0.1667, 0.3363], ["H", 0.3333, 0.5, 0.3363], ["H", 0.5, 0.8333, 0.3363], ["H", 0.6667, 0.6667, 0.3363], ["H", 0.6667, 0.1667, 0.3363], ["H", 0.8333, 0.5, 0.3363], ["H", 0.0, 0.8333, 0.3363], ["H", 1.0, 0.3333, 0.3363], ["Ga", 0.9966, 0.4961, 0.003], ["Ga", 0.1692, 0.8255, 0.9994], ["Ga", 0.9973, 0.9981, 0.0039], ["Ga", 0.1597, 0.3387, 0.0002], ["Ga", 0.3373, 0.6695, 0.0016], ["Ga", 0.3338, 0.1586, 0.9953], ["Ga", 0.4915, 0.488, 0.9988], ["Ga", 0.662, 0.8245, 0.0024], ["Ga", 0.4998, 0.006, 0.0027], ["Ga", 0.663, 0.3366, 0.9992], ["Ga", 0.8339, 0.6708, 0.9995], ["Ga", 0.8223, 0.17, 0.9965], ["N", 0.169, 0.6621, 0.0148], ["N", 0.3263, 0.9966, 0.0137], ["N", 0.1674, 0.1686, 0.0101], ["N", 0.335, 0.5023, 0.0137], ["N", 0.5016, 0.8355, 0.014], ["N", 0.4925, 0.3259, 0.0138], ["N", 0.6604, 0.6572, 0.0134], ["N", 0.8286, 0.999, 0.0118], ["N", 0.6656, 0.1726, 0.0147], ["N", 0.8318, 0.5044, 0.0132], ["N", 0.0052, 0.8344, 0.0135], ["N", 0.9903, 0.3243, 0.0146], ["Ga", 0.1674, 0.6665, 0.0553], ["Ga", 0.3318, 0.0004, 0.0543], ["Ga", 0.1694, 0.1684, 0.0537], ["Ga", 0.3346, 0.5008, 0.0547], ["Ga", 0.4998, 0.8338, 0.0552], ["Ga", 0.4991, 0.3319, 0.0541], ["Ga", 0.6653, 0.6638, 0.0545], ["Ga", 0.8321, 0.0014, 0.0544], ["Ga", 0.6676, 0.1686, 0.0547], ["Ga", 0.832, 0.5001, 0.0544], ["Ga", 0.0012, 0.8324, 0.0548], ["Ga", 0.9981, 0.3312, 0.0548], ["N", 0.0, 0.5, 0.068], ["N", 0.1667, 0.8333, 0.068], ["N", 0.0, 0.0, 0.068], ["N", 0.1667, 0.3333, 0.068], ["N", 0.3333, 0.6667, 0.068], ["N", 0.3333, 0.1667, 0.068], ["N", 0.5, 0.5, 0.068], ["N", 0.6667, 0.8333, 0.068], ["N", 0.5, 0.0, 0.068], ["N", 0.6667, 0.3333, 0.068], ["N", 0.8333, 0.6667, 0.068], ["N", 0.8333, 0.1667, 0.068], ["Ga", 0.0, 0.5, 0.1091], ["Ga", 0.1667, 0.8333, 0.1091], ["Ga", 0.0, 0.0, 0.1091], ["Ga", 0.1667, 0.3333, 0.1091], ["Ga", 0.3333, 0.6667, 0.1091], ["Ga", 0.3333, 0.1667, 0.1091], ["Ga", 0.5, 0.5, 0.1091], ["Ga", 0.6667, 0.8333, 0.1091], ["Ga", 0.5, 0.0, 0.1091], ["Ga", 0.6667, 0.3333, 0.1091], ["Ga", 0.8333, 0.6667, 0.1091], ["Ga", 0.8333, 0.1667, 0.1091], ["N", 0.1667, 0.6667, 0.1226], ["N", 0.3333, 1.0, 0.1226], ["N", 0.1667, 0.1667, 0.1226], ["N", 0.3333, 0.5, 0.1226], ["N", 0.5, 0.8333, 0.1226], ["N", 0.5, 0.3333, 0.1226], ["N", 0.6667, 0.6667, 0.1226], ["N", 0.8333, 1.0, 0.1226], ["N", 0.6667, 0.1667, 0.1226], ["N", 0.8333, 0.5, 0.1226], ["N", 0.0, 0.8333, 0.1226], ["N", 1.0, 0.3333, 0.1226], ["Ga", 0.1667, 0.6667, 0.1637], ["Ga", 0.3333, 1.0, 0.1637], ["Ga", 0.1667, 0.1667, 0.1637], ["Ga", 0.3333, 0.5, 0.1637], ["Ga", 0.5, 0.8333, 0.1637], ["Ga", 0.5, 0.3333, 0.1637], ["Ga", 0.6667, 0.6667, 0.1637], ["Ga", 0.8333, 1.0, 0.1637], ["Ga", 0.6667, 0.1667, 0.1637], ["Ga", 0.8333, 0.5, 0.1637], ["Ga", 0.0, 0.8333, 0.1637], ["Ga", 1.0, 0.3333, 0.1637], ["N", 0.0, 0.5, 0.1771], ["N", 0.1667, 0.8333, 0.1771], ["N", 0.0, 0.0, 0.1771], ["N", 0.1667, 0.3333, 0.1771], ["N", 0.3333, 0.6667, 0.1771], ["N", 0.3333, 0.1667, 0.1771], ["N", 0.5, 0.5, 0.1771], ["N", 0.6667, 0.8333, 0.1771], ["N", 0.5, 0.0, 0.1771], ["N", 0.6667, 0.3333, 0.1771], ["N", 0.8333, 0.6667, 0.1771], ["N", 0.8333, 0.1667, 0.1771], ["Ga", 0.0, 0.5, 0.2182], ["Ga", 0.1667, 0.8333, 0.2182], ["Ga", 0.0, 0.0, 0.2182], ["Ga", 0.1667, 0.3333, 0.2182], ["Ga", 0.3333, 0.6667, 0.2182], ["Ga", 0.3333, 0.1667, 0.2182], ["Ga", 0.5, 0.5, 0.2182], ["Ga", 0.6667, 0.8333, 0.2182], ["Ga", 0.5, 0.0, 0.2182], ["Ga", 0.6667, 0.3333, 0.2182], ["Ga", 0.8333, 0.6667, 0.2182], ["Ga", 0.8333, 0.1667, 0.2182], ["N", 0.1667, 0.6667, 0.2317], ["N", 0.3333, 1.0, 0.2317], ["N", 0.1667, 0.1667, 0.2317], ["N", 0.3333, 0.5, 0.2317], ["N", 0.5, 0.8333, 0.2317], ["N", 0.5, 0.3333, 0.2317], ["N", 0.6667, 0.6667, 0.2317], ["N", 0.8333, 1.0, 0.2317], ["N", 0.6667, 0.1667, 0.2317], ["N", 0.8333, 0.5, 0.2317], ["N", 0.0, 0.8333, 0.2317], ["N", 1.0, 0.3333, 0.2317], ["H", 0.3333, 1.0, 0.2531], ["H", 0.1667, 0.1667, 0.2531], ["H", 0.3333, 0.5, 0.2531], ["H", 0.5, 0.8333, 0.2531], ["H", 0.6667, 0.6667, 0.2531], ["H", 0.6667, 0.1667, 0.2531], ["H", 0.8333, 0.5, 0.2531], ["H", 0.0, 0.8333, 0.2531], ["H", 1.0, 0.3333, 0.2531], ["Si", 0.6025, 0.3044, 0.6618], ["N", 0.121, 0.8074, 0.7062], ["Si", 0.1181, 0.1173, 0.848], ["B", 0.0115, 0.8341, 0.7181], ["B", 0.772, 0.0263, 0.7726], ["Si", 0.6005, 0.1609, 0.8796], ["Si", 0.2625, 0.7467, 0.9388], ["O", 0.5012, 0.1335, 0.6574], ["O", 0.0005, 0.5687, 0.6231], ["O", 0.3367, 0.5507, 0.7116], ["B", 0.4908, 0.3095, 0.9552], ["Si", 0.891, 0.2144, 0.6601], ["B", 0.2977, 0.5536, 0.6826], ["N", 0.6273, 0.7243, 0.8615], ["Si", 0.5219, 0.94, 0.7398], ["O", 0.9593, 0.7924, 0.7776], ["B", 0.6826, 0.7316, 0.8368], ["O", 0.3348, 0.7353, 0.7913], ["N", 0.6085, 0.9138, 0.9257], ["N", 0.5223, 0.986, 0.8697], ["N", 0.511, 0.2373, 0.8655], ["O", 0.4908, 0.0056, 0.9656], ["O", 0.8665, 0.9921, 0.9488], ["N", 0.5085, 0.8516, 0.6585], ["Si", 0.3052, 0.413, 0.9445], ["N", 0.4433, 0.416, 0.9597], ["O", 0.328, 0.1948, 0.7437], ["N", 0.7088, 0.3704, 0.632], ["O", 0.0934, 0.1295, 0.7668], ["O", 0.3414, 0.3506, 0.7874], ["O", 0.8488, 0.1451, 0.9059], ["N", 0.0957, 0.9883, 0.7196], ["O", 0.8757, 0.1526, 0.7845], ["O", 0.8812, 0.8191, 0.6674], ["N", 0.5809, 0.1571, 0.9168], ["N", 0.8532, 0.5571, 0.6753], ["B", 0.3764, 0.3147, 0.639], ["N", 0.4549, 0.9767, 0.8178], ["B", 0.651, 0.1342, 0.6927], ["O", 0.1964, 0.4149, 0.6747], ["O", 0.0035, 0.7099, 0.8204], ["N", 0.6386, 0.3468, 0.9597], ["Si", 0.8572, 0.4243, 0.694], ["N", 0.2481, 0.6635, 0.6796], ["O", 0.4027, 0.7341, 0.9559], ["O", 0.6386, 0.6029, 0.6866], ["O", 0.0591, 0.3926, 0.8908], ["B", 0.649, 0.5132, 0.7646], ["Si", 0.8561, 0.6546, 0.8361], ["N", 0.3365, 0.4076, 0.6227], ["B", 0.5182, 0.1212, 0.8114], ["O", 0.6619, 0.014, 0.7587], ["N", 0.7955, 0.794, 0.9104], ["O", 0.293, 0.8884, 0.6398], ["Si", 0.1634, 0.1452, 0.7362], ["Si", 0.3243, 0.436, 0.8393], ["B", 0.39, 0.6746, 0.8657], ["O", 0.6308, 0.0245, 0.6217], ["B", 0.1059, 0.4853, 0.9523], ["N", 0.8766, 0.7276, 0.8689], ["Si", 0.809, 0.6769, 0.6858], ["N", 0.1741, 0.4067, 0.9632], ["B", 0.0512, 0.7884, 0.7961], ["B", 0.5397, 0.7445, 0.6502], ["O", 0.6343, 0.7765, 0.9617], ["N", 0.3226, 0.5117, 0.7556], ["B", 0.9049, 0.8248, 0.6389], ["B", 0.332, 0.4712, 0.7835], ["O", 0.0189, 0.058, 0.8198], ["N", 0.3211, 0.1701, 0.6298], ["N", 0.1698, 0.5752, 0.9272], ["Si", 0.7937, 0.8224, 0.9447], ["Si", 0.7997, 0.7682, 0.7808], ["B", 0.5427, 0.8115, 0.9471], ["B", 0.1238, 0.2994, 0.6913], ["Si", 0.3434, 0.8861, 0.7895], ["O", 0.0018, 0.4892, 0.9655], ["O", 0.3265, 0.5336, 0.8651], ["O", 0.8434, 0.3742, 0.9187], ["N", 0.3768, 0.1636, 0.9539], ["B", 0.2786, 0.4322, 0.7299], ["N", 0.3494, 0.8978, 0.9194], ["N", 0.3997, 0.7548, 0.8411], ["Si", 0.3312, 0.7645, 0.6508], ["B", 0.059, 0.5289, 0.7448], ["Si", 0.5869, 0.4148, 0.8585], ["N", 0.6816, 0.6407, 0.7613], ["O", 0.8447, 0.6986, 0.6256], ["Si", 0.776, 0.0605, 0.9341], ["Si", 0.4359, 0.0543, 0.939], ["N", 0.309, 0.6335, 0.6261], ["O", 0.9894, 0.9527, 0.6275], ["B", 0.9897, 0.4467, 0.7972], ["N", 0.9227, 0.3799, 0.6656], ["N", 0.8196, 0.9275, 0.7774], ["Si", 0.8764, 0.4807, 0.6448], ["N", 0.1845, 0.2944, 0.7189], ["B", 0.3459, 0.6418, 0.7383], ["O", 0.4641, 0.7741, 0.7362], ["B", 0.6192, 0.9934, 0.65], ["Si", 0.9688, 0.0743, 0.7892], ["Si", 0.4819, 0.893, 0.9001], ["O", 0.4116, 0.7289, 0.8926], ["N", 0.7704, 0.2644, 0.8676], ["N", 0.7182, 0.0954, 0.6702], ["N", 0.4453, 0.1725, 0.7947], ["O", 0.1844, 0.7831, 0.9631], ["Si", 0.4071, 0.2649, 0.7724], ["O", 0.8552, 0.752, 0.9648], ["Si", 0.71, 0.6711, 0.8842], ["B", 0.3732, 0.1557, 0.8568], ["N", 0.3363, 0.5363, 0.8105], ["B", 0.5255, 0.5204, 0.6703], ["O", 0.9219, 0.1912, 0.6281], ["O", 0.2639, 0.0398, 0.6806], ["O", 0.2098, 0.6468, 0.7365], ["O", 0.627, 0.7549, 0.6295], ["B", 0.3521, 0.5363, 0.6357], ["N", 0.9563, 0.418, 0.8241], ["N", 0.7786, 0.1762, 0.9582], ["O", 0.1865, 0.2874, 0.8447], ["N", 0.2488, 0.0813, 0.848], ["N", 0.025, 0.4834, 0.7711], ["N", 0.6614, 0.242, 0.8117], ["N", 0.4398, 0.5901, 0.6619], ["N", 0.5931, 0.3742, 0.7693], ["O", 0.5596, 0.0355, 0.7117], ["B", 0.18, 0.9555, 0.7007], ["O", 0.9963, 0.1953, 0.6827], ["N", 0.4886, 0.3812, 0.6606], ["N", 0.7448, 0.4784, 0.8413], ["O", 0.1895, 0.8662, 0.791], ["B", 0.4611, 0.9066, 0.8427], ["N", 0.6815, 0.2863, 0.6938], ["O", 0.2718, 0.4276, 0.9127], ["B", 0.5933, 0.2848, 0.7913], ["Si", 0.1412, 0.6652, 0.7049], ["O", 0.4058, 0.952, 0.7589], ["N", 0.0188, 0.0446, 0.8772], ["Si", 0.8893, 0.301, 0.8939], ["Si", 0.7943, 0.3491, 0.8347], ["O", 0.6196, 0.503, 0.8888], ["B", 0.1722, 0.4729, 0.9072], ["Si", 0.3361, 0.0515, 0.6507], ["O", 0.4653, 0.4231, 0.8417], ["N", 0.7642, 0.7218, 0.8168], ["Si", 0.9295, 0.8835, 0.8846], ["B", 0.3541, 0.6748, 0.8144], ["O", 0.8729, 0.7411, 0.7172], ["Si", 0.7157, 0.2737, 0.9397], ["N", 0.9917, 0.5129, 0.7179]]}, "definitions": "The barrier for holes is the channel's valence edge less the insulator's, and that for electrons is the insulator's conduction edge less the channel's. By our own rule, the glass's valence edge passes over one filled level for every 20 anions, which in oxides usually puts it 0.2 to 0.7 eV under the highest, and with nitrogen can put it further. Its conduction edge passes over up to as many empty levels that are spread over fewer than ten atoms.", "notes_on_the_results": {"why_null": "Most of this design's stacks have no gap, so charge can cross their interfaces and pin the line-up. The mean barriers are left null, as are those of each stack with no gap."}, "run_times": ["r²SCAN and HSE06 on the channel's crystal (4 atoms): 11 s on 16 vCPUs (Intel Xeon).", "melt, quench and vibrations of the glass with PET-MAD, 6 runs (134 atoms): 2,692 to 3,942 s each on 4 vCPUs (AMD EPYC).", "r²SCAN relaxation of the glass in the DFT code, 6 runs (134 atoms): 124 to 502 s each on 16 vCPUs (AMD EPYC, Intel Xeon).", "levels of the glass in the DFT code, once with HSE06 and twice with dielectric-dependent PBE0, 6 runs (134 atoms): 276 to 557 s each on 16 vCPUs (AMD EPYC, Intel Xeon).", "melt and quench of the insulator on the channel with PET-MAD, 10 runs (319 atoms): 770 to 2,719 s each on 16 vCPUs (AMD EPYC, Intel Xeon).", "r²SCAN relaxation of the stack in the DFT code, 10 runs (409 atoms): 427 to 879 s each on 16 vCPUs (Intel Xeon)."]}